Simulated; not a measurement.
{"property": "capture of carriers at a defect's level", "host": "α-Al₂O₃", "formula": "Al2O3", "space_group": "R-3c", "defect": "N on a site of O next to an interstitial H", "symbol": "N_O–H_i", "level": "(-1/-2)", "series": ["Capture at the levels of N_O–H_i in α-Al₂O₃", "Capture at the (-1/-2) level of N_O in α-Al₂O₃, alone and with a neighbouring defect", "Capture at the (-1/-2) level of H_i in α-Al₂O₃, alone and with a neighbouring defect"], "method": "Every value is calculated by DFT, and not measured, in our plane-wave PAW DFT code. Each is under its method's name: the screened hybrid HSE06; DD-r²SCAN, which is r²SCAN with a share of 1/ε∞ = 0.322 of unscreened exact exchange; the middle-range hybrid HISS; or plain r²SCAN, whose gap is too narrow. The cell has 190 sites, on r²SCAN's lattice, with one mean-value k-point and smooth cutoffs centred on 510 eV (HSE06 and HISS) and 540 eV (DD-r²SCAN and r²SCAN). Each charge's start came from a search of many sites, shapes and spins in r²SCAN and HSE06, on an earlier build. HSE06 relaxed those starts. To find two states that a downhill path joins, one charge's structure is then given the other charge and relaxed. Each method relaxed both states at those spins, and followed each along the line through the minima, with closed shells kept unpolarised. Lower electronic states were searched for at both minima's structures, and not at the other points. The points take a looser SCF tolerance than the default, which moved a test's energy by under 0.2 meV. Where the carrier leaves its orbital on the defect, the difference of the two curves is extended as a straight line. Levels have Kumagai and Oba's correction (Phys. Rev. B 89, 195205), and count from that method's own band edges. The ions beyond the cell are added, as a second vibration that a point charge displaces, to the relaxation energies, Huang–Rhys factors, light, barriers and cross-sections. Cross-sections follow Alkauskas, Yan and Van de Walle (Phys. Rev. B 90, 075202), on each method's anharmonic curves. All take HSE06's electron–phonon coupling with the bands within 26 meV of the edge, uncorrected for the cell's charge, and a point charge's Sommerfeld factor at HSE06's harmonic mean mass. That analysis is by our own code. There is no spin–orbit coupling, dispersion term, vibrational entropy or narrowing of the gap by vibrations.", "lab_check": {"result": "This kind missed most of the marks that were set before it was compared with measurements. Only its levels passed. The figures are HSE06's, mostly for Si, Ge and GaN, and no gate oxide or silicon nitride was checked.", "levels": "Passed in HSE06 and DD-r²SCAN, and missed in the other two. 55 of 57 were found, and missed by 0.13 eV on average (10% of the gap), and by up to 0.67. DD-r²SCAN's missed by 0.13, HISS's by 0.18 and r²SCAN's by 0.28. Differences within a host missed by 0.14 eV, which is 90% of their mean size, though those over 0.2 eV had the right sign in 93% of pairs. The only three in oxides (Ga₂O₃ and ZnO) were all about 0.4 eV too shallow (34 to 71% of their depth). HSE06's gaps of GaN and AlN are 8% too narrow, and the other hybrids' 5 to 16% too wide. Oxides' gaps may be further off.", "relaxation_energies": "Missed. 20 were too large by 0.17 eV on average (53% of the measured mean), as an offset and not a factor, and the other hybrids' were larger still. In GaN about 0.07 eV of that comes from how the measured ones are defined. Changes within a host were good to 28%, and those over 0.1 eV had the right sign in 96% of pairs. Ten phonon energies were 37% too low, largely as they leave out the ions beyond the cell.", "light": "Missed. All 16 energies were too low, by 0.45 eV on average (17%; DD-r²SCAN's missed by 12% and HISS's by 11%) and by up to 1.3 in ZnO, though changes over 0.2 eV within a host all had the right sign. Ten widths in GaN were within 11% on average, but their order was unreliable.", "cross_sections": "Missed badly. 30 of 44 got a value. The 16 that release under three times their relaxation energy were off by a median factor of 10, and by up to 10⁵. The other 14 were off by a median factor of about 6,000, and by up to 10¹⁰ or more, nearly all too low, as were all 7 at attractive centres.", "barriers": "Missed. The cross-sections' own had a value for only 11, which missed by 0.02 eV on average, or as much as their size. Of the 16 classical barriers on the curves, 8 were under 0.1 eV, and the rest were 0.12 to 2.3 eV. So a high barrier or a small cross-section here doesn't show that the real capture is slow."}, "known_error": "A random sample, of 69 levels of 25 defects, was repeated in HSE06 in a cell about twice as large, at one k-point. In gaps over 2 eV the levels moved by 0.3% of the gap on average, the relaxation energies by 1.5% of their mean and the barriers by 5% of theirs. In narrower gaps those were 1.3%, 7% and 27%, the last mostly in a few cases. Cross-sections typically moved under twofold, but at worst by over 10⁵ (in Ge). By the later, fuller set of those repeats, about one in nine distances between the minima, and one in seven Huang–Rhys factors, moved by 10% or more. Searching 26 crossings in all coordinates changed their barriers by about 20% of their mean, and lowered 5 by over 0.1 eV. In a small cell, VASP's HSE06 repeated 172 sums of the two relaxation energies to 0.3% of their mean in the wider gaps, and to 0.5% in the narrower. In one more it ended in another electronic state, and was 55% higher. A barrier that rests on an extended curve is rough. Searching 61 defects again, with three times the random moves, found a lower state at 7 of their 183 stable charges (4%).", "definitions": "Q is the mass-weighted distance along the straight line from the higher charge's minimum (x = 0) to the lower's (x = 1). A charge's relaxation energy is its energy at the other's structure above its own minimum. Its phonon energy is from the cell's curvature along Q about that minimum, and its Huang–Rhys factor counts the phonons in its relaxation. A barrier on the curves is the least classical energy at which the two states meet, with the carrier at its band's edge. Tunnelling or a crossing off the line can make a real activation energy far lower, and a repulsive centre's field adds to it. Marcus's is (released − λ)²/4λ, for the mean relaxation energy λ, where the two are within twofold. A capture is inverted if it releases more than the final charge's relaxation energy. Light's energies are vertical ones, between the level and that band's edge. They're given where they lie in the gap and both charges keep the carrier on the defect, and don't show that it glows. A width is at half height, for a Gaussian. It takes one vibration along the line for all those in the cell, and so is narrower than they would give wherever soft and stiff ones both take part. A cross-section is for direct capture by many phonons alone, into one final structure, and is the coefficient over √(3kT/m), with the density-of-states mass. It leaves out capture through excited or hydrogen-like states, other vibrations, Auger capture and light, so a real one can be far larger. The carrier is taken to be in its band, though many oxides trap holes by themselves. A host's atom between the sites, with an empty site beside it, has sometimes just swung aside by about 1 Å, with its bonds whole. A small v is a vacancy.", "notes_with_values_in_HSE06_unless_they_name_another_method": ["Some of these results are doubtful; see the notes after them."], "band_gap_eV": {"HSE06": 8.11, "DD-r²SCAN": 10.15, "HISS": 9.45, "r²SCAN": 7.15}, "level_above_valence_band_eV": {"HSE06": 5.34, "DD-r²SCAN": 6.49, "HISS": 6.0, "r²SCAN": 4.61}, "distance_between_the_minima_u½Å": {"HSE06": 2.61, "DD-r²SCAN": 2.75, "HISS": 2.75, "r²SCAN": 2.61}, "longest_move_of_an_atom_Å": {"HSE06": 0.31, "DD-r²SCAN": 0.33, "HISS": 0.33, "r²SCAN": 0.31}, "part_of_each_relaxation_energy_from_ions_beyond_the_cell_eV": 0.39, "states": [{"charge": -1, "net_spin_μB": 1, "structure_in_HSE06": "One N lies on a 4-fold site of O, with 4 Al at 1.82 to 1.89 Å. One H lies between the sites, with 2 Al at 1.93 to 1.96 Å and 6 O at 2.01 to 2.05 Å. Those two atoms are 3.54 Å apart.", "relaxation_energy_eV": {"HSE06": 2.45, "DD-r²SCAN": 2.71, "HISS": 2.72, "r²SCAN": 2.35}, "phonon_energy_meV": {"HSE06": 52, "DD-r²SCAN": 52, "HISS": 52, "r²SCAN": 51}, "Huang_Rhys_factor": {"HSE06": 43.0, "DD-r²SCAN": 48.0, "HISS": 48.0, "r²SCAN": 42.0}}, {"charge": -2, "net_spin_μB": 0, "structure_in_HSE06": "One N lies on a 4-fold site of O, with 4 Al at 1.82 to 1.96 Å. One H lies between the sites, with 2 Al at 1.64 to 1.69 Å. Those two atoms are 3.43 Å apart.", "relaxation_energy_eV": {"HSE06": 2.38, "DD-r²SCAN": 2.58, "HISS": 2.61, "r²SCAN": 2.33}, "phonon_energy_meV": {"HSE06": 52, "DD-r²SCAN": 52, "HISS": 52, "r²SCAN": 52}, "Huang_Rhys_factor": {"HSE06": 42.0, "DD-r²SCAN": 46.0, "HISS": 46.0, "r²SCAN": 41.0}}], "electron_capture": {"reaction": "N_O–H_i(-1) + e⁻ → N_O–H_i(-2)", "centre": "repulsive", "energy_released_eV": {"HSE06": 2.78, "DD-r²SCAN": 3.66, "HISS": 3.44, "r²SCAN": 2.54}, "barrier_on_the_curves_eV": {"HSE06": 0.02, "HISS": 0.08, "r²SCAN": 0.01}, "Marcus's_barrier_eV": {"HSE06": 0.01, "DD-r²SCAN": 0.1, "HISS": 0.06, "r²SCAN": 0.0}, "emitted_light_eV": {"HSE06": 0.39, "DD-r²SCAN": 1.08, "HISS": 0.83, "r²SCAN": 0.21}, "absorbed_light_that_frees_the_carrier_eV": {"HSE06": 5.22, "DD-r²SCAN": 6.37, "HISS": 6.16, "r²SCAN": 4.89}, "direct_multiphonon_cross_section_at_300_K_cm²": {"HSE06": 5.3e-16, "DD-r²SCAN": 3.8e-17, "HISS": 1.4e-16, "r²SCAN": 7.5e-16}, "its_range_among_the_hybrids_in_decades": 1.1, "in_HSE06": {"coupling_eV_per_u½Å": 0.11, "coupling_taken_at": "N_O–H_i(-2)", "Sommerfeld_factor_at_300_K": 0.011, "coefficient_at_300_K_cm³_per_s": 1e-08, "cross_section_cm²": {"150 K": 1.4e-16, "450 K": 9.5e-16}, "its_activation_energy_near_300_K_eV": 0.04}}, "hole_capture": {"reaction": "N_O–H_i(-2) + h⁺ → N_O–H_i(-1)", "centre": "attractive", "energy_released_eV": {"HSE06": 5.34, "DD-r²SCAN": 6.49, "HISS": 6.0, "r²SCAN": 4.61}, "barrier_rests_on_an_extended_curve_in": "HSE06, DD-r²SCAN, HISS and r²SCAN", "barrier_on_the_curves_eV": {"r²SCAN": "0.6 to 1.3, by where the extension begins"}, "Marcus's_barrier_eV": {"HSE06": 0.89, "DD-r²SCAN": 1.39, "HISS": 1.05, "r²SCAN": 0.55}, "emitted_light_eV": {"HSE06": 2.89, "DD-r²SCAN": 3.78, "HISS": 3.28, "r²SCAN": 2.26}, "its_width_at_0_K_eV": {"HSE06": 0.87, "DD-r²SCAN": 0.91, "HISS": 0.92, "r²SCAN": 0.79}, "absorbed_light_that_frees_the_carrier_eV": {"HSE06": 7.72, "DD-r²SCAN": 9.07, "HISS": 8.62, "r²SCAN": 6.94}, "doubts_on_the_cross_section": "An attractive centre often captures much faster through its hydrogen-like states.", "direct_multiphonon_cross_section_at_300_K_cm²": {"HSE06": 3.2e-23, "DD-r²SCAN": "under 1e-24", "HISS": 1.9e-24}, "in_HSE06": {"coupling_eV_per_u½Å": 0.004, "coupling_taken_at": "N_O–H_i(-1)", "Sommerfeld_factor_at_300_K": 31.0, "coefficient_at_300_K_cm³_per_s": 2.6e-16, "cross_section_cm²": {"150 K": 9.2e-24, "450 K": 2.6e-22}, "its_activation_energy_near_300_K_eV": 0.1}}, "agreement_between_methods": {"the_level_lies": {"in the gap's upper half": "HSE06, DD-r²SCAN, HISS and r²SCAN"}, "the_lower_barrier_on_the_curves_is": {"the electron's": "HSE06, DD-r²SCAN and HISS"}, "the_electron's_capture_is": {"inverted": "HSE06, DD-r²SCAN, HISS and r²SCAN"}, "the_hole's_capture_is": {"inverted": "HSE06, DD-r²SCAN, HISS and r²SCAN"}, "range_of_λ_among_the_hybrids_as_percent_of_its_mean": 10}, "atoms_in_HSE06": {"orbital_that_takes_the_carrier": "By Löwdin's projections at x = 0.5 and one k-point, which can make like atoms differ, it has 50% on H1 (mostly s), 6% on O1 (mostly p), 6% on O3 (mostly p), 6% on O2 (mostly p), 6% on O4 (mostly p) and 5% on O6 (mostly p), and 1% on the half of the atoms that is furthest from the defect.", "bonds_and_near_distances_that_change_most_Å_from_-1_to_-2": ["Al5–H1 1.932 → 1.642", "Al3–H1 1.959 → 1.686", "Al5–O9 1.972 → 2.189", "Al3–O7 2.000 → 2.215", "Al5–O8 1.971 → 2.185", "Al5–O10 1.970 → 2.181"], "columns": "atom | place at x = 0, in Å from the defect's middle | move to x = 1, in Å | moments at x = 0 and 1, in μB | Bader charges likewise", "nearest_atoms": ["N1 | -0.36 0.62 -1.62 | 0.00 -0.03 0.08 | 0.00 0.00 | -2.42 -2.42", "H1 | 0.36 -0.62 1.62 | -0.02 0.02 -0.02 | 0.41 0.00 | -0.08 -0.78", "Al1 | -1.99 0.75 -2.42 | 0.02 -0.01 0.02 | 0.00 0.00 | 2.57 2.56", "Al2 | 0.34 2.10 -0.83 | 0.02 0.00 0.00 | 0.00 0.00 | 2.57 2.56", "Al3 | 0.34 -0.57 -0.34 | -0.03 0.04 0.26 | 0.06 0.00 | 2.57 2.56", "Al4 | 0.32 -0.58 -2.92 | 0.02 -0.03 0.10 | 0.00 0.00 | 2.57 2.57", "Al5 | 0.35 -0.62 3.55 | -0.01 0.01 -0.31 | 0.06 0.00 | 2.58 2.57", "O1 | 1.14 0.91 0.56 | 0.07 0.11 -0.03 | 0.07 0.00 | -1.72 -1.74", "O2 | 1.29 -2.03 0.52 | 0.04 -0.07 -0.03 | 0.06 0.00 | -1.71 -1.73", "O3 | -1.36 -0.76 0.56 | -0.12 -0.01 -0.02 | 0.06 0.00 | -1.72 -1.74", "O4 | -0.59 0.80 2.75 | -0.05 0.10 0.03 | 0.06 0.00 | -1.71 -1.73", "O5 | 2.06 -0.52 2.75 | 0.09 0.01 0.01 | 0.06 0.00 | -1.72 -1.73", "O6 | -0.40 -2.15 2.75 | -0.05 -0.08 0.01 | 0.06 0.00 | -1.72 -1.73", "O7 | 1.87 -0.65 -1.62 | 0.02 0.00 -0.01 | 0.00 0.00 | -1.73 -1.73", "O8 | 1.08 0.64 4.88 | 0.00 0.02 -0.02 | 0.00 0.00 | -1.73 -1.72", "O9 | 1.08 -1.89 4.88 | 0.01 -0.01 -0.02 | 0.00 0.00 | -1.73 -1.72", "O10 | -1.10 -0.62 4.88 | -0.01 -0.01 -0.02 | 0.00 0.00 | -1.73 -1.72"]}, "curves_in_HSE06": {"columns": "x | Q in u½Å | the cell's energy in eV above its own minimum, of N_O–H_i(-1) | of N_O–H_i(-2). Brackets mark a point that the curve leaves out, as one charge's electrons are changing their state there or before it, and a dash one that wasn't obtained.", "points": ["-1.05 | -2.75 | 2.610 | (6.793)", "-0.78 | -2.04 | 1.409 | (5.399)", "-0.52 | -1.36 | 0.608 | 4.163", "-0.26 | -0.67 | 0.146 | 3.012", "0.00 | 0.00 | 0.000 | 1.987", "0.25 | 0.65 | 0.134 | 1.153", "0.50 | 1.31 | 0.527 | 0.527", "0.75 | 1.96 | 1.170 | 0.136", "1.00 | 2.61 | 2.050 | 0.000", "1.26 | 3.28 | (3.071) | 0.152", "1.51 | 3.94 | – | 0.616", "1.75 | 4.58 | – | 1.419", "2.00 | 5.23 | – | 2.625"]}, "host_crystal": {"primitive_cell_Å": ["-4.7596 0.0000 0.0000", "2.3798 -4.1219 0.0000", "-2.3798 1.3740 4.3321"], "supercell_matrix": [[-2, -3, -1], [0, 2, -1], [3, 0, -1]], "nearest_image_Å": 12.7, "means_over_directions_in_r²SCAN": {"optical_permittivity": 3.1, "static_permittivity": 10.1, "mean_longitudinal_optical_phonon_meV": 108}, "masses_of_one_band_and_valley_in_HSE06": {"electron": {"density_of_states": 0.38, "harmonic_mean": 0.38}, "hole": {"density_of_states": 2.1, "harmonic_mean": 0.9}}}, "notes_on_the_results": {"notes_with_values_in_HSE06_unless_they_name_another_method": ["N_O–H_i(-1) is never the lowest charge (a negative U), by at least 1.52 eV: 0 and -2 are equal at 6.86 eV from the valence band's edge.", "In the search for starts this pair at -2 lay above its separated parts at every Fermi level, so there it isn't bound, and would last only while they can't move.", "In r²SCAN the range of the hole's barrier includes an extension from a point at which two orbitals seem to mix, which tends to be too high."]}, "run_times": ["HSE06 relaxation and search for lower electronic states in our DFT code, 3 runs (191 atoms): 17 to 35 s each on one H100.", "HSE06 in our DFT code: both charges' relaxations, the points of both curves, and the searches for lower electronic states (191 atoms): 156 s on one H100.", "HSE06 relaxation of the perfect supercell, and band edges in the primitive cell, in our DFT code (190 atoms): 22 s on one H200.", "HSE06 electron–phonon couplings with the band edges in our DFT code (191 atoms): 111 s on one H100.", "DD-r²SCAN in our DFT code: both charges' relaxations, the points of both curves, and the searches for lower electronic states (191 atoms): 165 s on one H100.", "DD-r²SCAN relaxation of the perfect supercell, and band edges in the primitive cell, in our DFT code (190 atoms): 14 s on one H200.", "HISS in our DFT code: both charges' relaxations, the points of both curves, and the searches for lower electronic states (191 atoms): 255 s on one H100.", "HISS relaxation of the perfect supercell, and band edges in the primitive cell, in our DFT code (190 atoms): 28 s on one H200.", "r²SCAN in our DFT code: both charges' relaxations, the points of both curves, and the searches for lower electronic states (191 atoms): 672 s on 32 vCPUs (AMD EPYC 9755).", "r²SCAN relaxation of the perfect supercell, and band edges in the primitive cell, in our DFT code (190 atoms): 12 s on 32 vCPUs (AMD EPYC)."]}